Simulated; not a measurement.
{"step": "cyclo[C(CH2CH3)CH2CH2CH2CH]* → cyclo[C(CH2CH3)CH2CH2CHCH]* + H*", "face": "Rh(111)", "about": "Part of a network of reactions for the thermal atomic layer deposition of Rh on itself. The slab was cut from the crystal at rev-vdW-DF2's lattice (a = 3.811 Å), and is 6.6 Å thick, with its lowest 50% of atoms held. In rev-vdW-DF2's tests of this slab with Cl, CO and an adatom, a finer k-mesh than the energies' moved an energy of adsorption by up to 0.01 eV (0.6%), a wider cell (where the site was the same) by 0.04 eV (2.1%), and more held layers by 0.06 eV (3.0%), where the percentages are of those energies' mean size. The clean slab has no moment in rev-vdW-DF2, but r²SCAN+rVV10 has a magnetic state that is 3 meV an atom lower, which isn't used.", "method": "Plane-wave PAW DFT in our DFT code. rev-vdW-DF2 made the structures and vibrations, from starts that learned potentials proposed, and r²SCAN+rVV10, optB88-vdW and RPBE are single points on those structures. optB88-vdW is close kin to rev-vdW-DF2, so their agreement shows little, and RPBE has no dispersion, so it binds large fragments too weakly. A star marks what is adsorbed. Each fragment is alone in its cell on a clean face, where a film that grows is crowded and rough. Energies are electronic, with no zero-point energy unless they say so. The slab is Rh64, with its lowest 32 atoms held, in a cell of 1.01 nm² by 25 Å, with a dipole correction. Its k-mesh is 2×2 shifted for structures and 3×3 shifted for energies, which are extrapolated from a Gaussian smearing of 0.2 eV. Each energy had a search for lower electronic states. rev-vdW-DF2's also tested for a magnet, and the other methods have spin only where it found one. Wavenumbers are with the slab held still, so by the reduced mass the stretch of a bond to one of its atoms is too low, by up to about half where that atom is much the lighter. Reactants and products are each at their lowest found, and apart, from runs that aren't among those timed here. Free molecules and solids were relaxed in rev-vdW-DF2 too, in cells and meshes of their own, and each method has one cutoff for them and the slab. Atoms count as bonded within 1.22 times the sum of their covalent radii plus 0.1 Å, and hollows of different stacking aren't told apart.", "search": "The learned potential PET-MAD began 18 scans and 40 guesses with the bonds half made, and refined the lowest, which it also tried at 24 other places. Another learned potential climbed from 32 copies of the lowest tops. DFT tried 3 of the lowest paths, and a lower one may exist. Moves between sites and conformers are taken to be faster than the step. One calculator jumped between all these structures, which is the likely cause of any warning on its trajectory's energy.", "known_errors": ["Against 15 barriers of small molecules on Ru, Rh, Ir and NiAl, derived from measurements (three are those of functionals that match molecular beams, one of them RPBE), the mean absolute error was 0.41 eV (46% of the mean size) in rev-vdW-DF2, 0.50 (55%) in r²SCAN+rVV10, 0.35 (39%) in optB88-vdW and 0.16 (18%) in RPBE. On average rev-vdW-DF2 put the 7 from the gas 0.56 eV (77%) too low, the 5 splittings on the surface 0.29 eV (31%) too low and the 3 recombinations 0.28 eV (22%) too high. In rev-vdW-DF2, 29 differences between them of over 0.2 eV (0.87 on average) were 58% off, and 86% had the right sign. So rev-vdW-DF2 missed our pass mark (0.2 eV and 25%, with differences under 50% off and 85% right in sign). RPBE met it. Trends between faces are barely tested. No measured case had a halogen, a precursor or a large ligand, or was on Mo or a silicide.", "A random 162 steps were searched again on PET-MAD alone, about three times as hard and from another seed. In rev-vdW-DF2 its top was over 0.1 eV lower (about 14% of a typical barrier) in 24, and that much higher in 11. Only 10 of the lower ones were converged saddles that lead to the products, and those were at most 0.5 eV lower.", "As a test of the program alone, VASP made r²SCAN+rVV10 single points on the same structures for 1099 steps of smaller fragments without spin. Its barriers differed from our DFT code's by a mean 0.004 eV (0.6% of their mean size), and by at most 0.03."], "outcome": "The top is a saddle that was converged on DFT's forces, with a negative curvature along its mode. DFT relaxations from its two sides gave the structures before and after it. Those could stop at 0.05 eV/Å, so either may be a shelf and no true minimum.", "top_above_the_reactants_eV": {"rev-vdW-DF2": 0.31, "r²SCAN+rVV10": 0.3, "optB88-vdW": 0.43, "RPBE": 0.47, "range": "0.17 eV, 45% of their mean size (0.13 eV without RPBE)"}, "top_above_the_free_molecule_eV": {"rev-vdW-DF2": -1.12, "r²SCAN+rVV10": -1.52, "optB88-vdW": -0.99, "RPBE": 0.86, "range": "2.38 eV, 212% of their mean size (0.53 eV without RPBE)", "signs": "differ, but only by RPBE's"}, "reaction_energy_eV": {"rev-vdW-DF2": -0.41, "r²SCAN+rVV10": -0.49, "optB88-vdW": -0.31, "RPBE": -0.21, "range": "0.28 eV, 79% of their mean size (0.18 eV without RPBE)", "signs": "agree"}, "rates": {"about": "By transition-state theory, at kT/h over the highest in free energy of the top and the two sides, with no tunnelling, diffusion or count of equivalent paths. Where two fragments meet, a constant is per site, and is to be multiplied by both coverages. The adsorbate's atoms vibrate harmonically on a rigid slab, with imaginary modes and those under 50 cm⁻¹ raised to that, which understates the entropy of what is loosely bound.", "°C": [200, 300, 400], "forward": {"rev-vdW-DF2_zero_point_change_to_the_top_eV": -0.14, "rev-vdW-DF2_prefactor_over_the_top_at_300_°C_per_s": "5.8e+12", "log10_rate_constant_per_s": {"rev-vdW-DF2": [10.9, 11.3, 11.6], "r²SCAN+rVV10": [11.1, 11.4, 11.7], "optB88-vdW": [9.6, 10.2, 10.6], "RPBE": [9.2, 9.9, 10.4], "range": [1.9, 1.5, 1.3], "range_without_RPBE": [1.5, 1.2, 1.1]}}, "backward": {"rev-vdW-DF2_zero_point_change_to_the_top_eV": 0.01, "rev-vdW-DF2_prefactor_over_the_top_at_300_°C_per_s": "1.2e+13", "log10_rate_constant_per_s": {"rev-vdW-DF2": [5.2, 6.6, 7.6], "r²SCAN+rVV10": [4.6, 6.1, 7.2], "optB88-vdW": [5.0, 6.5, 7.5], "RPBE": [5.6, 7.0, 7.9], "range": [1.0, 0.9, 0.7], "range_without_RPBE": [0.6, 0.5, 0.4]}}, "from_the_gas": {"about": "Of an ideal gas that is trapped at every collision, and then either leaves or takes this step, on 15 sites a nm².", "collisions_per_site_and_s_at_10_Pa": [8200.0, 7500.0, 6900.0], "log10_chance_per_collision": {"rev-vdW-DF2": [0.0, 0.0, 0.0], "r²SCAN+rVV10": [0.0, 0.0, 0.0], "optB88-vdW": [0.0, 0.0, 0.0], "RPBE": [-12.7, -11.3, -10.3], "range": [12.7, 11.3, 10.3], "range_without_RPBE": [0.0, 0.0, 0.0]}}}, "in_rev-vdW-DF2": {"apart": {"cyclo[C(CH2CH3)CH2CH2CH2CH]*": "C to 1 Rh (×2)", "cyclo[C(CH2CH3)CH2CH2CHCH]*": "C to 1 Rh (×2); C to 2 Rh", "H*": "H to 3 Rh"}, "along_the_path": {"before": {"eV_against_the_top_on_the_structures_mesh": -0.29, "parting_C11–H13_Å": 1.12, "bonded": "C to 1 Rh (×2)"}, "top": {"eV_against_the_top_on_the_structures_mesh": 0.0, "parting_C11–H13_Å": 1.48, "bonded": "C to 1 Rh (×2); C to 3 Rh; H to 1 Rh"}, "after": {"eV_against_the_top_on_the_structures_mesh": -0.62, "parting_C11–H13_Å": 2.46, "bonded": "C to 1 Rh (×2); C to 2 Rh; H to 3 Rh"}}, "at_the_top": {"bonds_to_the_slab_Å": {"C8–Rh(s)": [2.15], "C9–Rh(s)": [2.28, 2.47, 2.53], "C11–Rh(s)": [2.23], "H13–Rh(s)": [1.65]}, "own_bonds_Å": {"C1–C5": 1.52, "C5–C8": 1.51, "C8–C9": 1.45, "C9–C11": 1.49, "C11–C14": 1.54, "C8–C17": 1.53, "C14–C17": 1.54}, "bader_charge_e": -0.05, "bader_charges_e": {"C1": 0.02, "C5": 0.05, "C8": -0.05, "C9": -0.15, "C11": -0.09, "C14": 0.03, "C17": 0.04}, "work_function_eV": {"clean": 5.43, "with_it": 4.18}, "d_band_centre_of_the_bonded_atoms_when_clean_eV": -1.77, "largest_move_of_a_slab_atom_Å": 0.2, "wavenumbers_cm-1": "869i 57 77 82 129 157 187 192 218 259 311 404 414 509 554 594 688 729 770 813 878 922 945 955 979 1023 1029 1036 1073 1079 1137 1171 1183 1213 1234 1236 1260 1287 1327 1354 1379 1398 1405 1418 1430 1799 2712 2735 2736 2788 2864 2888 2960 2967 2975 2992 3015", "structure_Å": "C1 0.00 0.00 3.18; H2 -0.24 1.01 3.53; H3 0.62 0.11 2.27; H4 0.64 -0.49 3.93; C5 -1.26 -0.80 2.90; H6 -1.94 -0.22 2.23; H7 -1.83 -0.92 3.84; C8 -1.03 -2.19 2.34; C9 -2.16 -3.00 1.93; H10 -3.19 -2.58 2.06; C11 -1.96 -4.43 2.29; H12 -2.77 -4.84 2.90; H13 -1.96 -5.64 1.45; C14 -0.54 -4.53 2.89; H15 -0.53 -5.15 3.80; H16 0.15 -5.04 2.18; C17 -0.08 -3.08 3.14; H18 -0.21 -2.82 4.21; H19 0.98 -2.93 2.89; Rh(s) -0.84 -2.34 0.20; Rh(s) -2.19 -4.74 0.09; Rh(s) -3.59 -2.36 0.03"}}, "notes": ["In RPBE the reactant lies above the free molecule at this structure, so that method's rates here mean little.", "No barrier was sought between the gas and its adsorbed state."], "run_times": ["a search for a fragment's poses with the learned potential PET-MAD (83 atoms): 648 s on 16 vCPUs (AMD EPYC).", "a search for a step's saddles with the learned potential PET-MAD (83 atoms): 1,157 s on 16 vCPUs (Intel Xeon).", "rev-vdW-DF2 search for a saddle and its ends in our DFT code, with the learned potential PET-MAD choosing the steps (83 atoms): 1,969 s on 16 vCPUs (Intel Xeon).", "rev-vdW-DF2 relaxation of a slab in our DFT code (64 atoms): 27 s on 16 vCPUs (AMD EPYC).", "rev-vdW-DF2 single point on a slab in our DFT code, with a search for lower electronic states, 3 runs (64 to 83 atoms): 18 to 348 s each on 16 vCPUs (AMD EPYC).", "r²SCAN+rVV10 single point on a slab in our DFT code, with a search for lower electronic states, 2 runs (64 to 83 atoms): 101 to 155 s each on 16 vCPUs (AMD EPYC).", "optB88-vdW single point on a slab in our DFT code, with a search for lower electronic states, 2 runs (64 to 83 atoms): 40 to 54 s each on 16 vCPUs (AMD EPYC).", "RPBE single point on a slab in our DFT code, with a search for lower electronic states, 2 runs (64 to 83 atoms): 29 to 71 s each on 16 vCPUs (AMD EPYC).", "searches for saddles and their ends with a learned potential, and not DFT (83 atoms): 16 s on one shared H100.", "rev-vdW-DF2 force constants of an adsorbate by finite differences in our DFT code, 4 runs (83 atoms): 493 to 1,154 s each on 16 vCPUs (AMD EPYC, Intel Xeon)."]}